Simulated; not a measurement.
{"material": "amorphous SiO₂/largely crystalline HfO₂ with an oxide layer of 75% Sm and 25% Ti", "family": "dipole layers between amorphous silica and largely crystalline hafnia", "design": {"dopant": "Ti", "codopant": "Sm", "share": 75}, "added_cations_1e14_per_cm2": {"Sm": 5.44, "Ti": 1.81}, "method": "Learned potentials made this structure. NEP89 quenched the two films, and PET-MAD relaxed them, and then, with every mass set to 25 u, melted the middle of the stack at 5000 K, held it at 3200 K for 4.5 ps, cooled it to 1400 K in 9 ps and then to 100 K, and relaxed it. r²SCAN in our DFT code at 500 eV (PAW, Γ point, dipole correction) then relaxed it for up to 12 steps, towards 0.12 eV/Å. Atoms tagged 0 stayed where the potentials put them, and those tagged 2 moved as one body. The undoped stacks' and crystalline oxides' values were calculated beforehand in our DFT code, with the same PAW files. A threshold shift is the vacuum step of a blank, which is the same stack with a layer of HfO₂, less this stack's. The learned potential is poor for open 4f shells, so it melted Y in place of Sm, and only the DFT relaxation tells the two apart. There Sm is trivalent, with its 4f electrons held in the core, so their levels are left out of the gap.", "check_against_measurements": "This method missed its check: for six elements, differences between mean shifts were 0.32 V off, where 0.25 was allowed and predicting no change gives 0.44. That supports a large change's direction, and not its size. The other quantities are unchecked. No measured shift was compared for Sm. Measured with Ti alone, in other stacks: about +0.25 V for 1 nm of its oxide (Maeng et al., Applied Physics Letters 96, 082905, 2010).", "limits": "There is no silicon channel, gate metal or fixed charge, and the layer was put at the interface by hand. The potentials have no explicit long-range electrostatics. PET-MAD's energies favour large dipoles more than r²SCAN's do, so it probably exaggerates differences between layers. The slab's free faces can set its gap. The melt's height is fixed by an assumed volume for each oxide, which the added thickness mostly repeats.", "note": "This is one small glass. Its step scatters from glass to glass by 0.6 to 1.2 V, depending on the layer, so only the mean of many is a prediction. A state's shares are as our DFT code divides it among the atoms, and another division would give other shares.", "caution": "Some of these results are doubtful; see the notes after them.", "zero_of_the_shifts": "The blank only adds HfO₂ to HfO₂, which should shift nothing, yet its vacuum step lies 0.26 ± 0.05 V from that of the stack with no layer, for an unknown cause. So the zero of these shifts is unsure by about that much, and those from the blank were mostly more negative than the measured ones.", "threshold_shift_of_all_cells_V": {"mean": -0.375, "standard_error": 0.073, "cells": 128, "mean_from_the_stack_with_no_layer": -0.11}, "r2SCAN": {"vacuum_step_hafnia_less_silica_eV": -0.94, "slab_gap_eV": 2.875, "highest_filled_state_shares": {"O": 0.95, "Si": 0.01, "Hf": 0.01, "Ti": 0.0, "Sm": 0.03}, "lowest_empty_state_shares": {"O": 0.22, "Si": 0.02, "Hf": 0.0, "Ti": 0.74, "Sm": 0.01}, "threshold_shift_V": -0.231, "largest_force_left_eV_per_angstrom": 0.088, "dopants": {"Sm": {"effective_coordination_number": 5.1, "oxygen_bond_angstrom": 2.316, "share_of_its_oxygens_on_Si": 0.48, "share_of_its_oxygens_on_Hf": 0.48}, "Ti": {"effective_coordination_number": 3.99, "oxygen_bond_angstrom": 1.861, "share_of_its_oxygens_on_Si": 0.44, "share_of_its_oxygens_on_Hf": 0.56}}, "Si_O_Si_bridges": 40, "oxygens_on_one_Si": 16, "O_O_bonds": 0}, "structure_from_the_learned_potentials": {"cell_angstrom": [10.5, 10.5, 29.0], "elements": "O O O O O Si Si O O O O O O O Si O O Si O O O Si Si Si Si O O Si O O O Si O Si O O O O O O O Si O O O Si O Si O O Si Si O O Si O Si O O Si Si O O O Si O Si O O Si O Si Hf Hf Hf Hf Hf O O O O Hf O O Hf O Hf Hf Hf O O O O Hf O Hf O O O O O O O O O O O O O O O Hf Hf O Hf O Hf O O O Hf O Hf O O O O Hf O Hf O Hf Hf Hf O O O O O O O O O Hf O O Ti O O Sm Sm O O Sm O O O Sm O Sm O O Ti Sm O", "tags": "111011110011111000011110100010110000011011011000010000010010110001100001212121212122212122111222111222212211211212212212111122111111212212212211111111111111111111111", "positions_angstrom": [[3.082, 6.753, 15.539], [2.092, 8.826, 10.747], [2.388, 4.63, 9.822], [6.349, 4.383, 5.638], [6.786, 8.964, 9.122], [1.905, 7.669, 11.968], [3.316, 5.061, 11.093], [4.909, 5.042, 10.818], [3.03, 7.819, 5.99], [0.044, 4.913, 8.368], [10.341, 0.46, 9.795], [1.588, 2.349, 13.839], [7.685, 0.826, 9.775], [7.587, 5.299, 11.415], [2.684, 8.182, 14.972], [4.617, 9.996, 6.158], [5.6, 1.878, 5.644], [1.66, 4.864, 8.424], [2.139, 3.711, 7.392], [2.848, 4.095, 12.295], [7.7, 9.465, 11.623], [9.642, 4.382, 16.522], [2.493, 9.232, 9.216], [7.954, 4.515, 5.902], [6.439, 5.08, 10.249], [3.749, 8.804, 8.339], [10.024, 2.492, 7.324], [2.183, 3.877, 5.771], [6.603, 3.541, 9.613], [4.959, 3.397, 7.717], [8.973, 1.674, 11.88], [1.44, 3.309, 12.582], [3.728, 3.622, 5.341], [8.817, 10.15, 6.038], [9.662, 0.844, 5.306], [1.021, 2.878, 5.176], [1.15, 9.013, 8.337], [5.35, 10.314, 10.789], [6.558, 6.35, 9.185], [2.187, 6.271, 7.829], [0.124, 4.224, 12.624], [4.052, 0.75, 10.7], [5.723, 0.973, 8.117], [9.532, 8.463, 9.776], [2.829, 0.314, 9.599], [6.803, 7.678, 8.189], [1.872, 5.429, 5.363], [10.202, 9.527, 8.82], [5.679, 7.827, 7.02], [1.231, 8.813, 15.426], [5.149, 3.364, 6.09], [10.038, 2.383, 5.696], [9.385, 9.998, 7.539], [8.171, 4.303, 7.517], [5.798, 0.552, 6.534], [4.522, 2.179, 10.127], [9.48, 3.697, 8.266], [8.848, 3.365, 5.156], [7.875, 6.326, 17.421], [4.233, 8.568, 6.825], [6.896, 10.002, 10.349], [9.254, 2.986, 9.683], [7.244, 10.468, 6.155], [8.555, 5.945, 5.385], [9.135, 7.288, 6.105], [3.145, 0.664, 12.04], [5.55, 2.486, 8.905], [8.223, 7.359, 7.464], [0.26, 7.228, 6.282], [1.817, 6.752, 6.318], [8.934, 8.699, 5.303], [9.065, 1.501, 10.297], [0.982, 1.373, 23.408], [4.33, 4.968, 19.522], [3.576, 3.123, 22.323], [1.974, 8.448, 19.76], [8.824, 6.623, 22.3], [1.111, 2.997, 19.093], [2.46, 4.871, 22.028], [0.673, 6.834, 19.613], [7.705, 4.874, 22.015], [2.341, 2.846, 17.279], [4.947, 3.127, 23.797], [7.389, 10.117, 23.833], [6.241, 1.371, 23.419], [7.387, 0.502, 16.82], [3.577, 6.624, 22.32], [8.834, 1.688, 16.204], [8.822, 10.122, 22.299], [2.133, 3.12, 23.844], [0.391, 7.245, 12.064], [5.487, 4.785, 17.79], [7.645, 8.191, 19.249], [6.242, 4.872, 23.416], [10.191, 3.122, 23.775], [0.986, 4.87, 23.41], [8.324, 3.577, 17.208], [3.965, 1.689, 18.088], [9.256, 3.216, 20.12], [4.986, 1.379, 21.838], [4.987, 8.373, 21.836], [7.39, 6.623, 23.831], [2.132, 6.623, 23.837], [3.662, 9.736, 20.116], [7.706, 8.372, 22.012], [10.233, 1.376, 21.818], [8.233, 1.972, 14.336], [3.589, 6.82, 20.165], [10.234, 8.377, 21.82], [5.819, 5.701, 15.059], [9.494, 8.714, 17.616], [6.243, 8.37, 23.415], [7.295, 4.653, 18.784], [7.39, 3.124, 23.833], [0.985, 8.374, 23.408], [6.4, 3.074, 19.591], [3.575, 10.126, 22.319], [4.946, 10.126, 23.791], [6.108, 6.1, 19.78], [2.131, 10.123, 23.841], [5.106, 1.624, 19.719], [8.791, 5.819, 19.87], [0.634, 9.855, 17.094], [8.844, 0.067, 20.211], [10.192, 6.624, 23.774], [4.946, 6.624, 23.796], [3.773, 3.156, 20.281], [5.573, 8.092, 19.702], [0.512, 10.383, 12.621], [4.27, 5.274, 16.186], [2.929, 4.753, 18.086], [0.176, 4.804, 19.675], [8.823, 3.124, 22.3], [10.419, 1.42, 19.753], [2.458, 1.375, 22.025], [10.234, 4.871, 21.822], [1.983, 0.847, 16.644], [2.461, 8.376, 22.027], [4.984, 4.877, 21.837], [0.955, 10.18, 19.457], [10.19, 10.128, 23.773], [7.705, 1.372, 22.022], [1.211, 2.32, 11.229], [7.994, 10.063, 18.506], [8.411, 8.11, 13.744], [3.407, 3.561, 15.802], [1.376, 0.572, 11.236], [6.078, 10.356, 19.242], [10.068, 0.258, 15.389], [4.022, 9.976, 17.408], [1.961, 0.378, 14.354], [9.722, 0.87, 17.935], [2.97, 6.582, 11.454], [8.898, 10.389, 13.437], [3.69, 9.449, 15.291], [10.225, 5.361, 17.702], [9.067, 5.0, 15.116], [8.688, 3.662, 12.995], [5.032, 8.13, 17.886], [7.625, 6.717, 15.244], [2.54, 8.304, 13.324], [2.23, 8.719, 17.829], [9.054, 7.119, 18.507], [8.843, 7.454, 11.598], [0.188, 3.142, 16.353]]}, "structure_after_r2SCAN": {"cell_angstrom": [10.5, 10.5, 29.0], "elements": "O O O O O Si Si O O O O O O O Si O O Si O O O Si Si Si Si O O Si O O O Si O Si O O O O O O O Si O O O Si O Si O O Si Si O O Si O Si O O Si Si O O O Si O Si O O Si O Si Hf Hf Hf Hf Hf O O O O Hf O O Hf O Hf Hf Hf O O O O Hf O Hf O O O O O O O O O O O O O O O Hf Hf O Hf O Hf O O O Hf O Hf O O O O Hf O Hf O Hf Hf Hf O O O O O O O O O Hf O O Ti O O Sm Sm O O Sm O O O Sm O Sm O O Ti Sm O", "tags": "111011110011111000011110100010110000011011011000010000010010110001100001212121212122212122111222111222212211211212212212111122111111212212212211111111111111111111111", "positions_angstrom": [[3.196, 6.742, 15.484], [2.141, 8.852, 10.736], [2.375, 4.628, 9.821], [6.349, 4.383, 5.638], [6.777, 8.979, 9.09], [1.968, 7.69, 11.946], [3.316, 5.073, 11.074], [4.897, 5.011, 10.769], [3.03, 7.819, 5.99], [0.044, 4.913, 8.368], [10.334, 0.465, 9.782], [1.468, 2.455, 13.811], [7.679, 0.822, 9.771], [7.546, 5.258, 11.398], [2.78, 8.178, 14.941], [4.617, 9.996, 6.158], [5.6, 1.878, 5.644], [1.66, 4.864, 8.424], [2.139, 3.711, 7.392], [2.837, 4.132, 12.29], [7.68, 9.436, 11.601], [9.744, 4.367, 16.55], [2.496, 9.253, 9.205], [7.954, 4.515, 5.902], [6.424, 5.064, 10.218], [3.749, 8.804, 8.339], [10.024, 2.492, 7.324], [2.183, 3.877, 5.771], [6.618, 3.532, 9.583], [4.959, 3.397, 7.717], [8.975, 1.66, 11.871], [1.394, 3.386, 12.532], [3.728, 3.622, 5.341], [8.817, 10.15, 6.038], [9.662, 0.844, 5.306], [1.021, 2.878, 5.176], [1.15, 9.013, 8.337], [5.339, 10.302, 10.759], [6.56, 6.353, 9.179], [2.187, 6.271, 7.829], [0.094, 4.323, 12.476], [4.058, 0.755, 10.67], [5.723, 0.973, 8.117], [9.524, 8.457, 9.745], [2.835, 0.34, 9.562], [6.803, 7.678, 8.189], [1.872, 5.429, 5.363], [10.202, 9.527, 8.82], [5.679, 7.827, 7.02], [1.343, 8.82, 15.43], [5.149, 3.364, 6.09], [10.038, 2.383, 5.696], [9.385, 9.998, 7.539], [8.171, 4.303, 7.517], [5.798, 0.552, 6.534], [4.536, 2.187, 10.124], [9.48, 3.697, 8.266], [8.848, 3.365, 5.156], [7.984, 6.303, 17.487], [4.233, 8.568, 6.825], [6.891, 9.992, 10.337], [9.25, 2.982, 9.678], [7.244, 10.468, 6.155], [8.555, 5.945, 5.385], [9.135, 7.288, 6.105], [3.157, 0.708, 12.009], [5.555, 2.482, 8.895], [8.223, 7.359, 7.464], [0.26, 7.228, 6.282], [1.817, 6.752, 6.318], [8.934, 8.699, 5.303], [9.056, 1.499, 10.292], [1.051, 1.381, 23.395], [4.44, 4.969, 19.509], [3.646, 3.132, 22.31], [2.073, 8.455, 19.743], [8.894, 6.631, 22.287], [1.2, 3.008, 19.129], [2.529, 4.88, 22.014], [0.757, 6.845, 19.61], [7.774, 4.882, 22.002], [2.424, 2.843, 17.31], [5.016, 3.136, 23.783], [7.459, 10.126, 23.82], [6.311, 1.38, 23.406], [7.482, 0.435, 16.783], [3.647, 6.633, 22.307], [8.902, 1.686, 16.215], [8.892, 10.131, 22.286], [2.203, 3.129, 23.831], [0.462, 7.264, 12.042], [5.599, 4.795, 17.78], [7.749, 8.194, 19.262], [6.311, 4.881, 23.403], [10.261, 3.131, 23.762], [1.055, 4.879, 23.397], [8.42, 3.566, 17.222], [4.068, 1.743, 18.09], [9.312, 3.243, 20.085], [5.056, 1.388, 21.824], [5.056, 8.382, 21.823], [7.46, 6.632, 23.818], [2.202, 6.632, 23.824], [3.744, 9.746, 20.102], [7.775, 8.381, 21.999], [10.303, 1.385, 21.805], [8.245, 1.942, 14.377], [3.685, 6.829, 20.147], [10.304, 8.385, 21.807], [5.873, 5.555, 15.022], [9.587, 8.71, 17.607], [6.312, 8.379, 23.402], [7.418, 4.656, 18.818], [7.459, 3.132, 23.82], [1.055, 8.382, 23.394], [6.462, 3.088, 19.595], [3.644, 10.134, 22.306], [5.015, 10.134, 23.778], [6.214, 6.093, 19.794], [2.2, 10.132, 23.827], [5.185, 1.637, 19.723], [8.889, 5.852, 19.913], [0.733, 9.859, 17.098], [8.911, 0.081, 20.201], [10.262, 6.632, 23.761], [5.015, 6.633, 23.783], [3.851, 3.17, 20.272], [5.682, 8.073, 19.71], [0.559, 10.398, 12.585], [4.33, 5.224, 16.184], [3.038, 4.758, 18.065], [0.272, 4.81, 19.7], [8.892, 3.132, 22.287], [10.488, 1.425, 19.743], [2.528, 1.384, 22.012], [10.303, 4.88, 21.809], [2.086, 0.848, 16.678], [2.53, 8.385, 22.013], [5.054, 4.886, 21.824], [1.042, 10.193, 19.443], [10.259, 10.137, 23.76], [7.775, 1.381, 22.008], [1.208, 2.357, 11.199], [8.083, 10.046, 18.502], [8.454, 8.065, 13.722], [3.461, 3.516, 15.789], [1.374, 0.615, 11.202], [6.153, 10.361, 19.208], [10.186, 0.286, 15.41], [4.184, 9.994, 17.382], [2.05, 0.446, 14.333], [9.788, 0.866, 17.938], [3.028, 6.61, 11.403], [8.911, 10.348, 13.466], [3.809, 9.429, 15.233], [10.311, 5.353, 17.734], [9.168, 4.989, 15.15], [8.633, 3.693, 13.017], [5.166, 8.058, 17.889], [7.642, 6.722, 15.299], [2.61, 8.318, 13.295], [2.326, 8.704, 17.822], [9.179, 7.127, 18.546], [8.844, 7.36, 11.577], [0.298, 3.138, 16.396]]}, "notes_on_the_results": {"known_limit": "Where our DFT code holds a lanthanide's 4f shell in the core, it uses pslibrary's PAW files with an added f projector. That projector was set by agreement with VASP, so a repeat in VASP isn't wholly independent. "}, "run_times": ["melt and quench of 2 cells with the learned potential PET-MAD, 64 runs (165 atoms): 2,816 to 5,030 s each on 4 vCPUs (AMD EPYC, Intel Xeon).", "r²SCAN relaxation in our DFT code, 128 runs (165 atoms): 167 to 1,316 s each on 16 vCPUs (AMD EPYC, Intel Xeon).", "HSE06 single point in our DFT code, 4 runs (165 atoms): 504 to 948 s each on 16 vCPUs (AMD EPYC, Intel Xeon)."]}